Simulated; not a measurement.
{"formula": "WCo2Ni", "space_group": "I4/mmm", "property": "altermagnetism and spin splitting", "method": {"name": "r²SCAN", "program": "dft", "known_error": "Its classing of a given order agreed with a second analysis for all 137 antiferromagnets in our tests, so it is as sure as the calculated order and structure."}, "notes": ["The values leave out spin–orbit coupling.", "The remaining notes are on the crystal's structure and ground state.", "r²SCAN puts the magnetic metals Cr, Fe and Co too low in energy beside many of their compounds, so one that has been made can seem unstable, most of all where that element is among its competing phases.", "r²SCAN can give a metal moments that are too large, or that the real one lacks, and can choose the wrong order."], "values": {"is_altermagnet": false, "largest_spin_moment_within_a_sphere_μB": 1.13}, "structure": {"cell": {"a": 3.66, "c": 6.975}, "sites": [["W", "2a", 0, 0, 0], ["Co", "4d", 0, 0.5, 0.25], ["Ni", "2b", 0, 0, 0.5]], "relaxed_in": "r²SCAN", "starting_structure": "a calculated one from the Alexandria database"}, "ground_state": {"method": "r²SCAN", "program": "dft", "energy_above_hull_meV_per_atom": 126, "magnetic_order": "antiferromagnetic"}, "notes_on_the_results": {"notes": ["In the calculated order, spins are opposed in all of the Co–Co pairs at 2.59 Å and in all at 3.49 Å. The real crystal's pattern can be another.", "It isn't an altermagnet, since an inversion takes one spin's atoms to the other's, which makes the two spins' bands the same at every k-point. None of the orders that were searched is one."]}}